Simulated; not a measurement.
{"material": "amorphous Si₇₉H₂₁ at 2.302 g/cm³", "family": "covalent amorphous films", "design": {"base": "Si", "second": "H", "second_percent": 21, "third": null, "third_percent": 0, "fourth": null, "fourth_percent": 0, "packing": 103}, "nominal_atomic_percent": {"H": 21.0, "Si": 79.0}, "method": "One cell of this glass, which learned potentials quenched from the melt and DFT then relaxed. One cell's values scatter about the glass's. Springs hindered gas molecules from forming while it was hot, and where there is Si they also hinder any O from bonding to C or H. The density is an input. So fast a quench leaves far more dangling bonds than a real film has, and the composition may really crystallise or unmix. VASP then calculated the cells in r²SCAN+rVV10 at one k-point, without spin. A cell counts as relaxed if no force is over 0.15 eV/Å. A learned potential proposes how the ions follow a strain or a field, and directions in which it slides are pinned. That can leave one cell's modulus a fifth too high. The moduli are Voigt's averages, an upper bound. Neighbours are counted within 0.4 Å of the sum of their covalent radii but not across four-membered rings, and their means are over the atoms other than hydrogen. The mean bond length averages each kind of bond's median, and leaves out bonds to hydrogen. The formation energy is from the elements' crystals and molecules, whose runs had their own cutoff and k-meshes, with no correction. The electrons' responses are plain r²SCAN's. The spectrum is of independent electrons on a finer mesh, with the empty bands raised by HSE06's shift. The index is at 633 nm, from ε∞ in a finite field, with that spectrum's dispersion. A defect's absorption can pull a cell's index below √ε∞.", "check_against_measurements": {"summary": "Against measurements on deposited films, at their measured densities, this method's mean error, and its root-mean-square error in a change, were: Young's modulus 15% high and 31% (9 cases, and 4 with no value); index 31% high and 76% (10 cases, and 7 with no value); dielectric constant κ 4% low and 23% (13 cases, and 1 with no value). Over amorphous materials of all sorts, they were 1% high and 2% for 50 bond lengths, and 1% high and 13% for 53 coordination numbers. The index did no better than predicting no change. No formation energy or thermal conductivity was compared.", "properties": {"Young's modulus": {"bar": "missed, with an error in a change of 31%, against a bar of 22% and 143% for predicting no change", "least_change_taken_as_resolved": "37%"}, "dielectric constant κ": {"bar": "missed, with an error in a change of 23%, against a bar of 15% and 40% for predicting no change", "least_change_taken_as_resolved": "27%"}, "mean bond length": {"bar": "missed, with an error in a change of 2.7% among films, against a bar of 2% and 22% for predicting no change", "least_change_taken_as_resolved": "4%"}, "mean coordination number": {"bar": "missed, with an error in a change of 13% (15% among films), against a bar of 10% and 69% for predicting no change", "least_change_taken_as_resolved": "17%"}}, "failed": {"refractive index": "an error in a change of 76%, against a bar of 3.5% and 18% for predicting no change"}}, "atoms_in_the_cell": {"H": 24, "Si": 91}, "density_g_per_cm3": 2.302, "youngs_modulus_gpa": 97.905, "mean_coordination": 4.0, "mean_bond_length_angstrom": 2.316, "formation_energy_ev_per_atom": 0.238, "pressure_gpa": 5.221, "static_dielectric_constant": 15.229, "refractive_index": 3.997, "bulk_modulus_gpa": 78.155, "shear_modulus_gpa": 37.912, "electronic_dielectric_constant": 13.677, "hse06_gap_between_levels_at_gamma_ev": 0.746, "failures": [], "structure_from_the_learned_potential": {"cubic_cell_side_angstrom": 12.3, "positions_angstrom": {"H": [[1.691, 7.177, 10.184], [10.011, 4.222, 6.595], [1.779, 3.567, 10.174], [1.083, 9.231, 2.697], [9.747, 2.154, 6.757], [11.496, 0.976, 8.781], [11.328, 11.365, 6.887], [12.212, 9.429, 7.859], [10.227, 4.104, 8.438], [1.629, 6.317, 8.066], [2.048, 10.414, 7.531], [11.636, 2.863, 7.313], [1.138, 11.873, 11.464], [2.37, 1.599, 11.897], [1.106, 9.793, 9.922], [0.862, 0.2, 7.259], [11.755, 3.707, 9.9], [3.416, 0.822, 10.634], [1.859, 11.833, 9.347], [11.546, 11.15, 9.356], [1.226, 1.397, 9.444], [3.384, 6.036, 9.113], [2.01, 8.226, 8.541], [3.89, 4.369, 10.722]], "Si": [[2.197, 5.842, 2.595], [11.059, 7.651, 2.07], [7.802, 11.675, 1.983], [10.011, 11.565, 6.222], [7.63, 5.508, 5.286], [2.844, 7.923, 5.649], [4.217, 5.185, 8.222], [2.573, 3.862, 1.337], [1.788, 9.155, 0.304], [1.175, 6.171, 11.156], [6.498, 5.503, 8.481], [3.69, 11.178, 4.065], [11.566, 2.449, 4.187], [5.125, 11.104, 0.508], [11.63, 5.197, 10.074], [0.641, 3.552, 7.213], [6.28, 7.321, 11.473], [0.3, 5.687, 7.943], [7.903, 8.298, 0.395], [3.066, 7.907, 1.788], [9.932, 1.449, 5.459], [12.241, 7.758, 0.03], [11.456, 2.262, 0.233], [3.557, 10.078, 11.415], [0.103, 6.257, 3.373], [9.495, 8.193, 7.332], [4.748, 11.609, 8.189], [4.169, 2.385, 2.333], [10.068, 0.745, 11.541], [0.433, 9.625, 3.992], [5.565, 5.531, 2.355], [0.635, 11.136, 0.357], [3.939, 5.327, 4.059], [10.805, 8.35, 10.584], [8.936, 9.715, 11.2], [3.886, 8.875, 3.788], [1.821, 2.667, 8.999], [1.417, 2.027, 0.652], [6.546, 6.945, 6.685], [6.854, 9.191, 7.16], [5.459, 9.186, 10.439], [4.588, 6.623, 0.565], [6.651, 0.134, 9.133], [7.736, 5.979, 10.319], [6.705, 0.014, 3.885], [4.88, 9.346, 8.256], [6.647, 2.726, 11.714], [10.57, 9.56, 3.348], [6.622, 9.728, 1.644], [2.721, 9.094, 7.58], [8.214, 2.683, 2.14], [5.937, 2.304, 9.494], [6.169, 8.717, 3.681], [9.541, 4.585, 1.867], [8.014, 1.07, 0.358], [9.29, 9.571, 5.288], [1.454, 11.64, 4.169], [4.687, 2.338, 6.11], [12.075, 9.77, 9.291], [7.088, 10.267, 5.094], [3.185, 5.091, 11.819], [6.803, 3.301, 5.719], [3.431, 3.133, 4.391], [10.891, 4.588, 3.734], [7.963, 1.884, 4.324], [6.087, 3.429, 1.588], [7.262, 6.709, 3.37], [6.782, 11.103, 11.081], [9.901, 5.363, 5.664], [10.615, 10.974, 0.004], [4.762, 0.13, 2.45], [8.587, 9.702, 8.798], [4.007, 2.863, 8.309], [9.758, 6.676, 9.368], [10.03, 11.454, 2.184], [8.934, 6.796, 1.801], [8.544, 3.966, 11.121], [11.294, 7.008, 6.629], [4.329, 6.271, 6.145], [0.627, 7.64, 5.139], [1.733, 0.548, 6.104], [9.268, 3.171, 9.051], [4.055, 0.074, 6.117], [10.105, 1.04, 9.282], [1.329, 2.632, 5.206], [8.71, 11.918, 8.147], [10.582, 4.36, 12.157], [7.303, 3.404, 7.959], [0.917, 0.306, 2.125], [11.112, 1.228, 2.309], [3.217, 11.839, 9.918]]}}, "structure_relaxed_by_dft": {"cubic_cell_side_angstrom": 12.3, "positions_angstrom": {"H": [[1.714, 7.256, 10.194], [10.034, 4.331, 6.699], [1.738, 3.662, 10.116], [1.037, 9.286, 2.586], [9.768, 2.114, 6.779], [11.514, 1.021, 8.771], [11.31, 11.343, 6.954], [12.268, 9.445, 7.936], [10.213, 4.12, 8.47], [1.719, 6.236, 7.921], [2.069, 10.425, 7.503], [11.591, 2.848, 7.294], [1.111, 11.894, 11.428], [2.321, 1.659, 11.833], [1.154, 9.823, 10.012], [0.84, 0.231, 7.272], [11.763, 3.719, 9.902], [3.476, 0.833, 10.627], [1.829, 11.867, 9.349], [11.591, 11.226, 9.405], [1.227, 1.441, 9.465], [3.369, 6.049, 9.134], [1.976, 8.215, 8.519], [3.882, 4.377, 10.705]], "Si": [[2.219, 5.823, 2.587], [11.038, 7.608, 2.092], [7.788, 11.643, 1.987], [10.017, 11.537, 6.231], [7.657, 5.498, 5.241], [2.89, 7.923, 5.637], [4.214, 5.21, 8.238], [2.563, 3.846, 1.313], [1.786, 9.155, 0.337], [1.155, 6.199, 11.105], [6.503, 5.52, 8.46], [3.675, 11.176, 4.069], [11.553, 2.41, 4.158], [5.071, 11.057, 0.544], [11.671, 5.221, 9.959], [0.607, 3.52, 7.153], [6.245, 7.307, 11.458], [0.354, 5.666, 7.849], [7.879, 8.26, 0.378], [3.08, 7.911, 1.803], [9.955, 1.414, 5.471], [12.265, 7.728, 0.088], [11.397, 2.249, 0.232], [3.512, 10.073, 11.395], [0.124, 6.202, 3.35], [9.746, 8.243, 7.497], [4.722, 11.569, 8.184], [4.16, 2.374, 2.327], [10.057, 0.684, 11.521], [0.426, 9.635, 3.914], [5.576, 5.513, 2.336], [0.654, 11.15, 0.341], [3.962, 5.314, 4.058], [10.832, 8.453, 10.699], [8.73, 9.807, 11.196], [3.909, 8.881, 3.785], [1.795, 2.711, 8.971], [1.366, 2.039, 0.611], [6.571, 6.924, 6.639], [6.853, 9.155, 7.19], [5.41, 9.171, 10.441], [4.563, 6.599, 0.553], [6.623, 0.155, 9.09], [7.722, 5.964, 10.325], [6.701, 12.287, 3.905], [4.869, 9.293, 8.256], [6.679, 2.714, 11.72], [10.531, 9.489, 3.401], [6.615, 9.694, 1.638], [2.708, 9.084, 7.572], [8.203, 2.628, 2.186], [5.917, 2.323, 9.497], [6.186, 8.711, 3.689], [9.51, 4.524, 1.921], [8.024, 1.051, 0.383], [9.269, 9.519, 5.361], [1.436, 11.638, 4.163], [4.696, 2.328, 6.112], [12.124, 9.844, 9.354], [7.077, 10.258, 5.129], [3.143, 5.088, 11.789], [6.83, 3.297, 5.722], [3.43, 3.12, 4.393], [10.882, 4.57, 3.779], [7.97, 1.835, 4.358], [6.09, 3.396, 1.603], [7.275, 6.714, 3.339], [6.667, 11.132, 11.056], [9.926, 5.413, 5.696], [10.627, 10.885, 12.286], [4.762, 0.132, 2.462], [8.611, 9.775, 8.799], [3.992, 2.887, 8.306], [9.773, 6.748, 9.494], [10.01, 11.365, 2.187], [8.934, 6.742, 1.757], [8.56, 3.997, 11.169], [11.418, 7.057, 6.538], [4.359, 6.26, 6.146], [0.708, 7.662, 5.034], [1.722, 0.525, 6.108], [9.247, 3.19, 9.093], [4.046, 0.056, 6.121], [10.115, 1.063, 9.272], [1.322, 2.596, 5.164], [8.699, 11.97, 8.13], [10.6, 4.414, 12.227], [7.302, 3.416, 7.968], [0.948, 0.309, 2.109], [11.109, 1.151, 2.288], [3.194, 11.859, 9.915]]}}, "run_times": ["melt and quenches on learned NEPs in LAMMPS, and an anneal on PET-MAD-S 1.6, 6 runs (114 to 115 atoms): 4,934 to 7,920 s each on 4 vCPUs (AMD EPYC).", "r²SCAN+rVV10 relaxation in VASP, 6 runs (114 to 115 atoms): 272 to 1,510 s each on 16 vCPUs (AMD EPYC).", "r²SCAN response to a field in VASP, 2 runs (115 atoms): 717 to 1,040 s each on 16 vCPUs (AMD EPYC, Intel Xeon).", "r²SCAN+rVV10 force constants in VASP, 2 runs (115 atoms): 295 to 443 s each on 16 vCPUs (AMD EPYC, Intel Xeon).", "r²SCAN+rVV10 elastic constants in VASP, 6 runs (114 to 115 atoms): 464 to 855 s each on 16 vCPUs (AMD EPYC, Intel Xeon).", "HSE06 levels in VASP, 4 runs (114 to 115 atoms): 53 to 129 s each on 16 vCPUs (AMD EPYC, Intel Xeon).", "r²SCAN optical spectrum in VASP, 4 runs (114 to 115 atoms): 205 to 415 s each on 16 vCPUs (AMD EPYC, Intel Xeon).", "r²SCAN response to a field in VASP, with no result, 2 runs: 34 to 39 s each on 16 vCPUs (AMD EPYC, Intel Xeon)."]}